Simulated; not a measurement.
{"material": "amorphous Ga₁₂Se₅₃S₃₅", "family": "infrared chalcogenide glasses", "design": {"base": "Se", "second": "S", "second_percent": 35, "third": "Ga", "third_percent": 12, "fourth": null, "fourth_percent": 0}, "nominal_atomic_percent": {"Ga": 12.0, "S": 35.0, "Se": 53.0}, "method": "One cell of this glass. A learned potential (a NEP) made a melt of about 100 atoms at 1400 K. The DFT code then cooled it on r²SCAN+rVV10's own forces, from 1200 to 300 K at 14 K/ps under 0.3 GPa, at Γ, with large-core PAW datasets, a cutoff of 300 eV, a smearing of 0.15 eV, steps of 7 fs and a loose convergence of the electrons. It then relaxed the atoms and the volume at 0 K, with its usual datasets. One cell's values scatter about the glass's. The load was chosen to bring six trial glasses near their measured densities when a learned potential cooled them. So fast a quench leaves more disorder than a real glass has, and the composition may really crystallise or unmix. The DFT code calculated the cells in r²SCAN+rVV10 at Γ, without spin. A cell counts as relaxed if no force is over 0.15 eV/Å. A learned potential proposes how the ions follow a strain or a field, and directions in which it slides are pinned. That can leave one cell's modulus a fifth too high. The moduli are Voigt's averages, an upper bound. Neighbours are counted within 0.4 Å of the sum of their covalent radii but not across four-membered rings, and their means are over the atoms. The mean bond length averages each kind of bond's median. The formation energy is from the elements' crystals, in the same build and at the same cutoff but on their own k-meshes, with no correction. The electrons' responses are plain r²SCAN's. ε∞ and the Born charges are by perturbation theory, on a shifted 2×2×2 mesh. The spectrum is the DFT code's, of independent electrons on a 2×2×2 mesh, with the empty bands raised by HSE06's shift. Tauc's line is fitted where α is 100,000 to 400,000 per cm. The index is at 1550 nm, from that spectrum alone. The index leaves out the defects' absorption, below the Tauc gap or under 0.25 eV in r²SCAN. From that cut up to the foot of the range of Tauc's fit, or to 0.2 eV above the cut if that is higher, ε₂ is capped by a curve of Tauc's form, (1 − cut/E)², which is scaled to meet the spectrum there, so that ε₂ falls to zero with no step. That shape is a choice. The cut, and the share of ε₂ that the cap keeps, are the whole glass's. A nearly gapless cell's index can be a fifth from the others'. In plain r²SCAN this cell's gap is 1.59 eV at Γ, but 1.52 eV on the spectrum's mesh, so a gap at Γ overstates its band gap.", "check_against_measurements": "None of these values has been checked against measurements.", "atoms_in_the_cell": {"Ga": 12, "S": 35, "Se": 53}, "density_g_per_cm3": 3.55, "youngs_modulus_gpa": null, "mean_coordination": 2.38, "mean_bond_length_angstrom": 2.295, "formation_energy_ev_per_atom": -0.099, "static_dielectric_constant": 8.184, "refractive_index": 2.411, "tauc_gap_ev": null, "bulk_modulus_gpa": null, "shear_modulus_gpa": null, "electronic_dielectric_constant": 5.94, "hse06_gap_between_levels_at_gamma_ev": 2.165, "failures": [], "structure_relaxed_by_dft": {"cubic_cell_side_angstrom": 14.218, "positions_angstrom": {"Ga": [[4.235, 1.614, 5.278], [5.361, 5.157, 14.03], [6.742, 0.012, 10.618], [3.301, 1.176, 8.236], [12.66, 12.84, 2.518], [6.704, 0.601, 7.106], [6.174, 12.984, 13.311], [12.151, 7.267, 13.514], [9.689, 0.906, 1.89], [13.466, 7.015, 10.597], [4.817, 3.794, 7.439], [12.029, 0.182, 13.624]], "S": [[7.442, 12.89, 6.199], [4.844, 8.953, 11.324], [4.198, 10.773, 5.159], [9.887, 9.658, 8.035], [1.906, 6.078, 3.142], [9.141, 2.488, 0.342], [12.641, 9.398, 0.465], [11.974, 0.67, 1.665], [1.822, 12.371, 8.196], [1.407, 4.188, 3.96], [14.074, 4.095, 7.968], [11.489, 12.29, 13.067], [8.199, 13.904, 12.408], [12.473, 1.008, 8.567], [12.782, 9.016, 6.709], [11.747, 1.795, 6.931], [11.567, 7.783, 11.445], [4.49, 14.062, 6.774], [2.802, 2.864, 6.672], [7.925, 8.756, 4.889], [9.475, 12.773, 6.112], [9.166, 1.545, 3.989], [0.253, 3.379, 2.508], [8.913, 6.393, 13.399], [6.757, 5.31, 1.581], [0.146, 5.321, 11.841], [1.723, 14.163, 9.234], [2.95, 11.07, 9.279], [5.01, 9.783, 3.59], [7.541, 1.343, 9.064], [13.812, 2.751, 13.678], [6.736, 6.465, 8.573], [3.174, 2.803, 12.69], [14.19, 13.842, 5.597], [10.478, 6.35, 0.535]], "Se": [[4.748, 2.674, 9.673], [3.457, 1.3, 3.068], [12.66, 12.144, 11.181], [14.098, 0.816, 12.655], [1.02, 8.436, 9.934], [6.385, 2.729, 5.868], [0.156, 6.397, 13.812], [10.334, 11.827, 7.949], [7.154, 10.358, 3.567], [3.045, 6.944, 4.789], [9.218, 10.515, 11.312], [5.984, 7.319, 1.116], [11.524, 4.344, 4.42], [4.23, 6.843, 11.304], [10.463, 11.531, 2.517], [1.708, 7.586, 6.624], [8.534, 13.015, 1.653], [10.522, 9.652, 1.024], [4.755, 13.391, 11.416], [2.791, 3.723, 10.698], [12.655, 4.656, 2.362], [9.332, 3.734, 3.868], [6.0, 10.826, 0.086], [12.691, 12.364, 4.855], [9.489, 4.338, 7.469], [4.093, 10.03, 13.134], [4.638, 13.614, 2.37], [8.983, 12.75, 10.523], [0.557, 9.521, 5.896], [6.357, 0.348, 0.997], [0.529, 12.766, 1.389], [14.032, 2.606, 9.451], [1.696, 9.355, 1.615], [6.098, 5.458, 11.823], [10.742, 4.655, 9.42], [4.89, 6.142, 7.381], [12.57, 5.817, 8.528], [1.699, 11.357, 2.836], [5.069, 11.209, 8.598], [3.142, 4.353, 0.034], [0.67, 11.734, 11.723], [8.22, 9.477, 9.504], [8.984, 7.325, 3.607], [7.769, 8.185, 13.737], [12.048, 7.225, 5.651], [13.876, 8.331, 2.156], [8.442, 6.42, 7.183], [5.117, 9.636, 6.913], [12.216, 3.704, 12.5], [13.347, 1.57, 5.238], [10.43, 2.025, 12.81], [0.936, 9.432, 12.081], [11.187, 8.135, 3.632]]}}, "notes_on_the_results": {"why_null": "Values of tauc_gap_ev that aren't known to be sound are left out. Values of youngs_modulus_gpa, bulk_modulus_gpa and shear_modulus_gpa that aren't known to be sound are left out."}, "run_times": ["melt and quench on a learned NEP in LAMMPS, and an anneal on PET-MAD-S 1.6, of which only 4 hot melts are used here, 6 runs (100 atoms): 1,373 to 1,753 s each on 4 vCPUs (AMD EPYC).", "r²SCAN+rVV10 dynamics in the DFT code, for one of a quench's four stages, 16 runs (100 atoms): 238 to 451 s each on one H100.", "r²SCAN+rVV10 relaxation, 4 runs (100 atoms): 344 to 388 s each on 8 vCPUs (Intel Xeon).", "r²SCAN optical spectrum and HSE06 levels in the DFT code, 4 runs (100 atoms): 153 to 205 s each on 16 vCPUs (AMD EPYC, Intel Xeon).", "r²SCAN+rVV10 elastic constants in the DFT code, with the ions' moves proposed by the learned potential PET-MAD-S 1.6, 4 runs (100 atoms): 183 to 320 s each on 16 vCPUs (AMD EPYC, Intel Xeon).", "r²SCAN response to a field in the DFT code, 2 runs (100 atoms): 18 to 24 s each on one H100.", "r²SCAN+rVV10 force constants in the DFT code, along moves proposed by the learned potential PET-MAD-S 1.6, 2 runs (100 atoms): 155 to 174 s each on 16 vCPUs (AMD EPYC)."]}